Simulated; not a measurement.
{"formula": "Ba2BiFeS5", "space_group": "Pnma", "property": "effective masses", "method": {"name": "r²SCAN+rVV10 without spin–orbit coupling or phonons, as the bare bands' conductivity masses, averaged over each edge's carriers at 300 K", "program": "The DFT code and BoltzTraP2 26.3.1", "known_error": "We have no test on magnets or on bands as narrow as its electrons' and holes', whose masses depend strongly on the functional, and whose real carriers often hop as small polarons."}, "notes": ["A carrier's mass is the harmonic mean over directions.", "The distance to the next band is the least at one k-point, among the states within 0.1 eV of the edge.", "The masses are averaged over magnetic domains.", "Spin–orbit coupling on its heavy atoms can change the masses markedly.", "The moments are held in their order, which a real crystal may have lost at 300 K. Another order, even of nearly the same energy, can halve or double a heavy mass.", "The remaining notes are on the crystal's structure and ground state.", "Without a U, the gap in r²SCAN+rVV10 of a compound with moments on an open d shell can be several times too narrow.", "r²SCAN+rVV10 can choose the wrong magnetic order, or give one to a crystal that really has none."], "values": {"electron_mass_mₑ": 3.8, "electron_masses_by_direction_mₑ": {"along b": 1.6, "along c": 9.4, "along a": 15}, "electron_density_of_states_mass_mₑ": 3.1, "effective_density_of_conduction_states_at_300_K_per_cm3": 1.4e+20, "distance_to_the_next_conduction_band_of_its_spin_eV": 0.0, "hole_mass_mₑ": 15, "hole_masses_by_direction_mₑ": {"along b": 10, "along a": 14, "along c": 32}, "hole_density_of_states_mass_mₑ": 8.9, "effective_density_of_valence_states_at_300_K_per_cm3": 6.6e+20, "distance_to_the_next_valence_band_of_its_spin_eV": 0.0}, "structure": {"cell": {"a": 12.099, "b": 8.896, "c": 8.831}, "sites": [["Ba", "8d", 0.1773, 0.0098, 0.1138], ["Bi", "4c", 0.4855, 0.25, 0.9625], ["Fe", "4c", 0.4048, 0.25, 0.3265], ["S", "4c", 0.0043, 0.25, 0.9651], ["S", "4c", 0.2243, 0.25, 0.3819], ["S", "4c", 0.2857, 0.25, 0.8695], ["S", "8d", 0.0549, 0.5466, 0.6809]], "relaxed_in": "r²SCAN+rVV10", "starting_structure": "a measured one from the Crystallography Open Database"}, "ground_state": {"method": "r²SCAN+rVV10", "program": "dft", "energy_above_hull_meV_per_atom": 0, "magnetic_order": "antiferromagnetic"}, "notes_on_the_results": {"notes": ["The magnetic cell is twice as large as the crystal's primitive cell. That folds the bands, so the next band can be the same one, brought from another wavevector."]}, "run_times": {"this_property": ["r²SCAN+rVV10 single point with band energies, 12 runs (72 atoms, 24 k-points, spin-polarised): from 86 s (bands at 1 k-point) to 7.8 min (bands at 105 k-points) on 16 vCPUs (AMD EPYC), summing to 69 min.", "BoltzTraP2, band interpolation and Boltzmann transport (72 atoms, 54 bands, 262 irreducible k-points): 17 s on 4 vCPUs (AMD EPYC).", "Together these used 18 vCPU-hours."]}}